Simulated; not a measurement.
{"formula": "HgB4O7", "space_group": "Pmn2_1", "property": "lattice thermal conductivity", "of": {"temperature_K": 600}, "method": {"name": "the phonons' Boltzmann equation with three-phonon, four-phonon and isotope scattering, and wave-like tunnelling between branches, on forces from r²SCAN", "program": "The DFT code, phono3py 4.13 and FourPhonon 1.3, with our own scripts for the force constants", "known_error": "In our test of r²SCAN near 300 K on 44 crystals that are bonded in three dimensions, it lay typically 13% above single crystals' measured values and 50% above polycrystals', and one in ten was off by a factor of 2."}, "notes": ["The conductivity is a mean over directions, for the perfect lattice as it is at 0 K, whether or not that survives to this temperature.", "The force constants were fitted to the forces in 70 randomly displaced supercells, with Born charges found by perturbation theory with r²SCAN.", "The strongest bonds set the cubic forces' share, which says little of a loosely held atom.", "The carriers' medians are weighted by the heat that each mode carries, and that of the free path needn't be the product of the other two. These medians follow whichever modes still carry the heat, so more scattering can raise them.", "Branches are counted from the lowest at each wavevector.", "The phonons' mesh has 243 wavevectors, and a listed mode's share of the heat is that of all its equivalent wavevectors together. The modes nearest Γ also stand for the longer waves that the mesh misses, so their shares, and those of the lowest frequencies, depend on the mesh.", "Tunnelling between branches is in the conductivity, and is left out of the shares of the heat and of the medians.", "Wavevectors q are in the reciprocal axes of the conventional cell.", "The values leave out spin–orbit coupling.", "The remaining notes are on the crystal's structure and ground state.", "The measured crystal that matches it was made under high pressure, and may be only metastable at normal pressure.", "A real form can lie above another if it is made at high pressure or temperature. DFT can also misrank two forms, as r²SCAN puts rutile above anatase, and hcp Co above bcc.", "The gap in r²SCAN is typically 20 to 30% too narrow, by our tests."], "structure": {"cell": {"a": 10.678, "b": 4.39, "c": 4.193}, "sites": [["Hg", "2a", 0, 0.1805, 0], ["B", "4b", 0.1204, 0.6734, 0.4933], ["B", "4b", 0.249, 0.8258, 0.9717], ["O", "2a", 0, 0.7742, 0.3846], ["O", "4b", 0.1343, 0.7287, 0.8321], ["O", "4b", 0.1398, 0.3535, 0.4192], ["O", "4b", 0.2227, 0.8646, 0.3283]], "relaxed_in": "r²SCAN", "starting_structure": "a measured one from the Crystallography Open Database"}, "values": {"conductivity_W_per_m_K": 4.5, "conductivity_by_axis_W_per_m_K": {"a": 3.2, "b": 5.4, "c": 5.0}, "isotopically_pure_conductivity_W_per_m_K": 4.6, "conductivity_in_100_nm_grains_W_per_m_K": 4.2, "conductivity_by_axis_within_one_100_nm_grain_W_per_m_K": {"a": 3.1, "b": 4.8, "c": 4.7}, "frequency_below_which_heat_is_carried_in_100_nm_grains_cm-1": {"50%": 316, "90%": 687}, "percent_of_heat_by_the_lowest_three_branches_in_100_nm_grains": 14, "lattice_thermal_diffusivity_mm2_per_s": 1.1, "isochoric_heat_capacity_MJ_per_m3_K": 4.06, "heat_carriers": {"median_free_path_nm": 2.6, "median_speed_km_per_s": 2.7, "median_lifetime_ps": 0.87, "percent_of_heat_capacity_that_carries_half_the_heat": 7.4}, "frequency_below_which_heat_is_carried_cm-1": {"50%": 295, "90%": 669}, "percent_of_heat_by_frequency_cm-1": {"0 to 100": 25, "100 to 200": 11, "200 to 300": 16, "300 to 400": 15, "400 to 500": 10, "500 to 600": 9, "600 to 700": 7, "700 to 800": 2, "800 to 900": 2, "over 900": 5}, "percent_of_heat_by_branch": {"1": 9, "2": 10, "3": 1, "4": 1, "5": 3, "6": 0, "7 to 72": 75}, "modes_that_carry_the_most_heat": [{"branch": 2, "at": "q = (0, 1/9, 0)", "equivalent_wavevectors": 2, "frequency_cm-1": 34, "speed_km_per_s": 3.4, "lifetime_ps": 46, "percent_of_heat": 4.3}, {"branch": 1, "at": "q = (0, 1/9, 1/9)", "equivalent_wavevectors": 4, "frequency_cm-1": 39, "speed_km_per_s": 2.9, "lifetime_ps": 15, "percent_of_heat": 1.8}, {"branch": 1, "at": "q = (0, 0, 1/9)", "equivalent_wavevectors": 2, "frequency_cm-1": 30, "speed_km_per_s": 3.2, "lifetime_ps": 17, "percent_of_heat": 1.5}, {"branch": 2, "at": "q = (1/3, 1/9, 0)", "equivalent_wavevectors": 4, "frequency_cm-1": 47, "speed_km_per_s": 2.1, "lifetime_ps": 16, "percent_of_heat": 1.2}, {"branch": 1, "at": "q = (1/3, 1/9, 0)", "equivalent_wavevectors": 4, "frequency_cm-1": 44, "speed_km_per_s": 2.2, "lifetime_ps": 13, "percent_of_heat": 1.1}, {"branch": 5, "at": "q = (1/3, 0, 0)", "equivalent_wavevectors": 2, "frequency_cm-1": 67, "speed_km_per_s": 3.5, "lifetime_ps": 7.7, "percent_of_heat": 1.1}, {"branch": 2, "at": "q = (1/3, 0, 0)", "equivalent_wavevectors": 2, "frequency_cm-1": 33, "speed_km_per_s": 2.5, "lifetime_ps": 13, "percent_of_heat": 1.0}, {"branch": 2, "at": "q = (0, 0, 1/9)", "equivalent_wavevectors": 2, "frequency_cm-1": 32, "speed_km_per_s": 3.0, "lifetime_ps": 13, "percent_of_heat": 1.0}], "heat_capacity_weighted_anharmonic_linewidth_percent_of_frequency": 2.6, "cubic_forces_at_classical_thermal_displacements_percent_of_harmonic": 14, "four_phonon_percent_of_heat_carrying_phonons_scattering": 13, "tunnelling_percent_of_conductivity": 22}, "ground_state": {"method": "r²SCAN", "program": "dft", "energy_above_hull_meV_per_atom": 34, "magnetic_order": "none"}, "notes_on_the_results": {"notes": ["The conductivity would be 16% higher without four-phonon scattering, and 1% lower in the relaxation-time approximation.", "Our own correction for the longest sound waves, which phono3py's mesh samples poorly, gives 6% of the conductivity.", "The grains' walls are taken to scatter every phonon. The conductivity in grains includes 1.0 W/(m K) of tunnelling, which was calculated again with the walls' scattering added to the modes' widths. The values by axis within one grain include tunnelling.", "Tunnelling isn't calculated again for the mean values without four-phonon scattering and with one isotope of each element, but is held at 1.0 W/(m K).", "By the fitted force constants, the lowest optical mode at Γ is 57 cm⁻¹, moving the atoms mostly along b, with 99% of its kinetic energy on Hg; and the lowest mode of the waves that double the cell, at q = (1/2, 0, 0), is 40 cm⁻¹, with 74% of its kinetic energy on Hg and 19% on O. Under 40 cm⁻¹ the fit can be off by tens of cm⁻¹, and can hide a weak instability. A mode can be low because its atoms are heavy, so these shares needn't show which atom is held most loosely.", "A separate calculation of its harmonic spectrum, by frozen waves, found no imaginary mode at its own wavevectors.", "The remaining notes are on the crystal's structure and ground state.", "The crystal lies 34 meV per atom above another structure of this formula, one from the Materials Project in space group Pbca."]}, "run_times": {"this_property": ["Drawing of randomly displaced supercells: 2 s on 4 vCPUs (AMD EPYC).", "r²SCAN single point, 70 runs: from 4 s (96 atoms, 4 k-points) to 20 s (120 atoms, 6 k-points) on 16 vCPUs (AMD EPYC), summing to 13 min.", "r²SCAN single point, 4 runs: from 16 s (72 atoms, 6 k-points) to 20 s (120 atoms, 2 k-points) on 4 vCPUs (AMD EPYC), summing to 73 s.", "r²SCAN DFPT permittivity and Born charges with their ground state (24 atoms, 80 k-points, further k-points of its own for the field's response): 27 s on 16 vCPUs (AMD EPYC).", "phono3py and FourPhonon, phonon Boltzmann transport with three-phonon scattering and randomly sampled four-phonon processes, after a fit of force constants to given forces (24 atoms, 243 three-phonon q-points): 9.0 min on 16 vCPUs (AMD EPYC).", "Together these used 6.0 vCPU-hours."]}}